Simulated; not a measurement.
{"series": "Ions by the loss of Br from GaMeₙBr, in the gas", "what_changes": "the number of Me ligands, n", "about": "These values are gathered from the members' own records, and the series may have further members that aren't given here. A pair of members is compared in the methods that have both. The methods disagree on it if two put it in opposite orders, each by more than any stated margin, and it's otherwise too close to tell if one is within that margin. Signs are counted likewise. A percentage is null where the mean size is within the margin. Agreement between methods doesn't show that they're right.", "quantities": [{"quantity": "the threshold at 0 K of dissociative attachment, with the electron on what is lost, in eV", "methods_and_checks": ["A threshold is the least energy that an electron has to bring for the parts at rest, with no barrier or resonance calculated, and a negative one means that the step gives out energy. Single points in PySCF, in a triple-zeta basis with diffuse functions (quadruple zeta for CCSD(T)), on ωB97X-D3(BJ) structures, with a shared spin–orbit shift and, unless the value is vertical, zero-point energy. A member may never have been made. Each ion has the lowest form that any start reached. Other isomers weren't searched for, and may lie lower. Thresholds of attachment aren't checked against measurements."], "members": [{"member": "e⁻ + GaBr → Ga + Br⁻", "ωB97M-V": 0.85, "PBE0-D3(BJ)": 0.91, "r²SCAN-D4": 0.92, "B2GP-PLYP-D3(BJ)": 0.95, "CCSD(T)": 0.85}, {"member": "e⁻ + GaMeBr → GaMe + Br⁻", "ωB97M-V": -0.98, "PBE0-D3(BJ)": -0.77, "r²SCAN-D4": -0.68, "B2GP-PLYP-D3(BJ)": -0.84, "CCSD(T)": -0.98}, {"member": "e⁻ + GaMe2Br → GaMe2 + Br⁻", "ωB97M-V": 0.82, "PBE0-D3(BJ)": 0.84, "r²SCAN-D4": 0.8, "B2GP-PLYP-D3(BJ)": 0.9, "CCSD(T)": 0.88}], "agreement": {"margin": 0.05, "all methods": {"on_each_member's_sign": {"agree": 3, "disagree": 0}, "on_each_pair's_order": {"agree": 2, "disagree": 0, "too_close_to_tell": 1}}, "PBE0-D3(BJ) against ωB97M-V": {"on_each_member's_sign": {"agree": 3, "disagree": 0}, "on_each_pair's_order": {"agree": 2, "disagree": 0, "too_close_to_tell": 1}, "mean_difference": 0.0967, "mean_absolute_difference_as_percent_of_the_mean_size": 10.9, "mean_absolute_difference_in_changes_between_members_as_percent_of_their_mean_size": 10.4}, "r²SCAN-D4 against ωB97M-V": {"on_each_member's_sign": {"agree": 3, "disagree": 0}, "on_each_pair's_order": {"agree": 2, "disagree": 0, "too_close_to_tell": 1}, "mean_difference": 0.117, "mean_absolute_difference_as_percent_of_the_mean_size": 14.7, "mean_absolute_difference_in_changes_between_members_as_percent_of_their_mean_size": 17.5}, "B2GP-PLYP-D3(BJ) against ωB97M-V": {"on_each_member's_sign": {"agree": 3, "disagree": 0}, "on_each_pair's_order": {"agree": 2, "disagree": 0, "too_close_to_tell": 1}, "mean_difference": 0.107, "mean_absolute_difference_as_percent_of_the_mean_size": 12.1, "mean_absolute_difference_in_changes_between_members_as_percent_of_their_mean_size": 3.3}, "CCSD(T) against ωB97M-V": {"on_each_member's_sign": {"agree": 3, "disagree": 0}, "on_each_pair's_order": {"agree": 2, "disagree": 0, "too_close_to_tell": 1}, "mean_difference": 0.02, "mean_absolute_difference_as_percent_of_the_mean_size": 2.3, "mean_absolute_difference_in_changes_between_members_as_percent_of_their_mean_size": 3.3}}}, {"quantity": "the threshold at 0 K of dissociative ionisation, in eV", "methods_and_checks": ["A threshold is the least energy that an electron has to bring for the parts at rest, with no barrier or resonance calculated, and a negative one means that the step gives out energy. Single points in PySCF, in a triple-zeta basis with diffuse functions (quadruple zeta for CCSD(T)), on ωB97X-D3(BJ) structures, with a shared spin–orbit shift and, unless the value is vertical, zero-point energy. A member may never have been made. Each ion has the lowest form that any start reached. Other isomers weren't searched for, and may lie lower. The check that follows covers only the members that are marked as within it. On 16 measured thresholds of dissociative ionisation (of halomethanes, three hydrides and three carbonyls), ωB97M-V is off by a mean of 0.25 eV (2.1%), which passes the limit of 3% that was set beforehand, as do its trends."], "members": [{"member": "e⁻ + GaBr → Ga⁺ + Br + 2 e⁻", "ωB97M-V": 9.99, "PBE0-D3(BJ)": 10.21, "r²SCAN-D4": 10.41, "B2GP-PLYP-D3(BJ)": 10.13, "CCSD(T)": 10.09}, {"member": "e⁻ + GaMeBr → GaMe⁺ + Br + 2 e⁻", "ωB97M-V": 10.06, "PBE0-D3(BJ)": 10.21, "r²SCAN-D4": 10.37, "B2GP-PLYP-D3(BJ)": 10.15, "CCSD(T)": 10.17}, {"member": "e⁻ + GaMe2Br → GaMe2⁺ + Br + 2 e⁻", "ωB97M-V": 9.94, "PBE0-D3(BJ)": 10.01, "r²SCAN-D4": 10.13, "B2GP-PLYP-D3(BJ)": 10.01, "CCSD(T)": 10.09}], "agreement": {"margin": 0.05, "all methods": {"on_each_member's_sign": {"agree": 3, "disagree": 0}, "on_each_pair's_order": {"agree": 1, "disagree": 0, "too_close_to_tell": 2}}, "PBE0-D3(BJ) against ωB97M-V": {"on_each_member's_sign": {"agree": 3, "disagree": 0}, "on_each_pair's_order": {"agree": 1, "disagree": 0, "too_close_to_tell": 2}, "mean_difference": 0.147, "mean_absolute_difference_as_percent_of_the_mean_size": 1.5, "mean_absolute_difference_in_changes_between_members_as_percent_of_their_mean_size": 125.0}, "r²SCAN-D4 against ωB97M-V": {"on_each_member's_sign": {"agree": 3, "disagree": 0}, "on_each_pair's_order": {"agree": 1, "disagree": 0, "too_close_to_tell": 2}, "mean_difference": 0.307, "mean_absolute_difference_as_percent_of_the_mean_size": 3.1, "mean_absolute_difference_in_changes_between_members_as_percent_of_their_mean_size": 191.7}, "B2GP-PLYP-D3(BJ) against ωB97M-V": {"on_each_member's_sign": {"agree": 3, "disagree": 0}, "on_each_pair's_order": {"agree": 1, "disagree": 0, "too_close_to_tell": 2}, "mean_difference": 0.1, "mean_absolute_difference_as_percent_of_the_mean_size": 1.0, "mean_absolute_difference_in_changes_between_members_as_percent_of_their_mean_size": 58.3}, "CCSD(T) against ωB97M-V": {"on_each_member's_sign": {"agree": 3, "disagree": 0}, "on_each_pair's_order": {"agree": 2, "disagree": 0, "too_close_to_tell": 1}, "mean_difference": 0.12, "mean_absolute_difference_as_percent_of_the_mean_size": 1.2, "mean_absolute_difference_in_changes_between_members_as_percent_of_their_mean_size": 41.7}}}, {"quantity": "the threshold at 0 K of dissociative attachment, with the electron on what remains, in eV", "methods_and_checks": ["A threshold is the least energy that an electron has to bring for the parts at rest, with no barrier or resonance calculated, and a negative one means that the step gives out energy. Single points in PySCF, in a triple-zeta basis with diffuse functions (quadruple zeta for CCSD(T)), on ωB97X-D3(BJ) structures, with a shared spin–orbit shift and, unless the value is vertical, zero-point energy. A member may never have been made. Each ion has the lowest form that any start reached. Other isomers weren't searched for, and may lie lower. Thresholds of attachment aren't checked against measurements."], "members": [{"member": "e⁻ + GaBr → Ga⁻ + Br", "note": "One determinant may give only part of the spin–orbit lowering of the free Ga⁻, so thresholds that produce it may be too high.", "ωB97M-V": 3.9, "PBE0-D3(BJ)": 3.84, "r²SCAN-D4": 3.83, "B2GP-PLYP-D3(BJ)": 4.01, "CCSD(T)": 3.86}, {"member": "e⁻ + GaMe2Br → GaMe2⁻ + Br", "ωB97M-V": 3.07, "PBE0-D3(BJ)": 3.22, "r²SCAN-D4": 3.24, "B2GP-PLYP-D3(BJ)": 3.2, "CCSD(T)": 3.09}], "agreement": {"margin": 0.05, "all methods": {"on_each_member's_sign": {"agree": 2, "disagree": 0}, "on_each_pair's_order": {"agree": 1, "disagree": 0}}, "PBE0-D3(BJ) against ωB97M-V": {"on_each_member's_sign": {"agree": 2, "disagree": 0}, "on_each_pair's_order": {"agree": 1, "disagree": 0}, "mean_difference": 0.045, "mean_absolute_difference_as_percent_of_the_mean_size": 3.0, "mean_absolute_difference_in_changes_between_members_as_percent_of_their_mean_size": 25.3}, "r²SCAN-D4 against ωB97M-V": {"on_each_member's_sign": {"agree": 2, "disagree": 0}, "on_each_pair's_order": {"agree": 1, "disagree": 0}, "mean_difference": 0.05, "mean_absolute_difference_as_percent_of_the_mean_size": 3.4, "mean_absolute_difference_in_changes_between_members_as_percent_of_their_mean_size": 28.9}, "B2GP-PLYP-D3(BJ) against ωB97M-V": {"on_each_member's_sign": {"agree": 2, "disagree": 0}, "on_each_pair's_order": {"agree": 1, "disagree": 0}, "mean_difference": 0.12, "mean_absolute_difference_as_percent_of_the_mean_size": 3.4, "mean_absolute_difference_in_changes_between_members_as_percent_of_their_mean_size": 2.4}, "CCSD(T) against ωB97M-V": {"on_each_member's_sign": {"agree": 2, "disagree": 0}, "on_each_pair's_order": {"agree": 1, "disagree": 0}, "mean_difference": -0.01, "mean_absolute_difference_as_percent_of_the_mean_size": 0.9, "mean_absolute_difference_in_changes_between_members_as_percent_of_their_mean_size": 7.2}}}]}